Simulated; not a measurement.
{"formula": "ZrS2", "space_group": "P-3m1", "property": "point defect", "of": {"defect": "interstitial Zr"}, "method": {"name": "r²SCAN+rVV10 supercell at one k-point, searched from several starting structures in PBEsol, corrected for its size, and set against HSE06's band edges, with the energies of the states that are stable or nearly so from a larger supercell of 108 atoms", "program": "VASP 6.6.1, with our DFT code for the band edges and the permittivity, and pydefect 0.10.1 for the correction", "known_error": "This sort of defect wasn't checked systematically, but donors' levels deeper than 0.1 eV were 0.4 eV from measured ones on average, and anion vacancies' 0.6 eV; formation energies were 0.5 eV off for Schottky and Frenkel pairs, nearly all in halides, and a like calculation of neutral oxygen vacancies was 0.8 eV off; those tests had no larger supercell."}, "notes": ["Charges from +4 to +2 were calculated, in a supercell of 54 atoms whose images lie 11.0 Å apart. There, at one mean-value k-point, away from Γ, VASP relaxed nine defect structures with PBEsol, and then, with r²SCAN+rVV10, the best at each charge that the defect held. A relaxation stops, often at its first step in the second functional, once it is predicted to gain under 4 meV more in the first or 8 meV in the second, and that gain is counted. One that runs out of steps may have up to 50 meV left. The size correction (after Kumagai and Oba) uses a static permittivity of 6 to 43 by axis.", "The remaining notes are on the crystal's structure and ground state.", "The gap in r²SCAN+rVV10 is typically 20 to 30% too narrow, by our tests."], "caution": "Some of these results are doubtful; see the notes after them.", "structure": {"cell": {"a": 3.674, "c": 5.862}, "sites": [["Zr", "1a", 0, 0, 0], ["S", "2d", "1/3", "2/3", 0.2461]], "relaxed_in": "r²SCAN+rVV10", "starting_structure": "a calculated one from the Materials Project"}, "values": {"host_band_gap_eV": 1.68, "stable_charges": null, "transition_levels": [{"charges": "+4/+3", "above_valence_band_eV": 1.16, "below_conduction_band_eV": 0.52}, {"charges": "+3/+2", "above_valence_band_eV": null, "below_conduction_band_eV": null}, {"charges": "+2/+1", "above_valence_band_eV": null, "below_conduction_band_eV": null}, {"charges": "+1/0", "above_valence_band_eV": null, "below_conduction_band_eV": null}], "formation_energy_with_fermi_level_at_valence_band_top_eV": {"+4": -4.31, "+3": -3.15, "+2": null, "+1": null, "0": null}, "formation_energy_with_fermi_level_in_mid_gap_eV": -0.96, "growth_for_these_energies": {"favours_the_defect": "most", "chemical_potentials_from_elements_at_0_K_eV": {"Zr": -2.79}, "in_equilibrium_with": ["solid Zr₅S₈ (structure by analogy)"]}, "opposite_growth": {"chemical_potentials_from_elements_at_0_K_eV": {"Zr": -4.65}, "in_equilibrium_with": ["solid ZrS₃ from the Materials Project"], "adds_to_formation_energy_eV": 1.86}, "unpaired_electrons": {"+4": 0, "+3": 1, "+2": 0}}, "ground_state": {"method": "r²SCAN+rVV10", "program": "our DFT code", "energy_above_hull_meV_per_atom": 0, "magnetic_order": "none"}, "notes_on_the_results": {"notes": ["Aligned by the mean electrostatic potential, HSE06's valence-band top lies 0.31 eV below r²SCAN+rVV10's, and its conduction-band bottom 0.20 eV above r²SCAN+rVV10's, whose gap is 1.17 eV with the supercell's settings. Unless it is said below, a deep level stays put while those edges move, so its depth changes by that edge's shift.", "With r²SCAN+rVV10, VASP also relaxed the states that are stable or nearly so in a larger supercell, of 108 atoms whose images lie 14.0 Å apart, and corrected them likewise. That changed their energies by +1.23 eV at +4, +0.73 eV at +3 and +0.36 eV at +2. The results include those changes, while the structures, the relaxation that follows a capture and any other state's energy are the first cell's. Counting from the valence-band top, the first cell alone gave (+4/+1) at 1.63 eV; (+1/0) shallow, about 0.019 eV from the conduction-band bottom by a hydrogen-like model. Not all of that is settled. A still larger cell might move the formation energy by up to as much again, either way.", "The level (+2/+1) isn't settled, and came out shallow: no supercell had that charge, and a hydrogen-like model with a calculated band mass of 0.68 free-electron masses binds it by roughly 0.077 eV. The level (+1/0) isn't settled, and came out shallow: no supercell had that charge, and a hydrogen-like model with a calculated band mass of 0.68 free-electron masses binds it by roughly 0.019 eV. At a charge of +3 and +2 the electron has a wide orbital made of the band's own states, so that electron's energy is counted from the conduction-band bottom, and moves with it from r²SCAN to HSE06.", "At a charge of +4, it has 6 S at 2.56 Å. At a charge of +3, with one unpaired electron and 36% of the atoms' spin on one Zr, it has 6 S at 2.57 Å. At a charge of +2, it has 6 S at 2.59 Å and 2 Zr at 3.15 Å.", "From its element at 0 K, whatever else that would form, it costs 2.79 eV less.", "No figures are given for its capture of a hole at a charge of +3, since the larger supercell changed the energies of the two charges very unequally, but the atoms' relaxation between them was calculated only in the smaller one.", "Where Zr has a partly filled d or f shell, its levels are less sure, since r²SCAN misplaces such a shell. No run was made at a charge of +1 and 0, so a deeper state there isn't ruled out. No run was made at a negative charge, since the search stops where PBEsol shows no level of the defect's own for more electrons, so such a state isn't ruled out.", "This method gives each carrier all of its band edge's move from r²SCAN to HSE06, or none of it, though a carrier may really take a part. Carriers in a wide orbital are given all of it, which raises the calculated state by 0.2 eV at a charge of +3 and 0.4 eV at +2, and may be too much. So the energy at a charge of +2 turns on that, and isn't settled. That leaves the list of stable charges and the levels (+3/+2), (+2/+1) and (+1/0) unsettled.", "These numbers aren't settled, and are only for information. The charges that came out stable are +4, +3, +2, +1 and 0. With the Fermi level at the valence-band top, the formation energy came out at −1.88 eV at a charge of +2, −0.28 eV at +1 and 1.38 eV at 0. Counted from the valence-band top, the runs put the level (+3/+2) at 1.28 eV, the level (+2/+1) at 1.60 eV and the level (+1/0) at 1.66 eV.", "With the Fermi level less than 1.08 eV above the valence-band top its energy is below zero, so it would form until it had pushed the Fermi level back.", "Each charge's spin was chosen in PBEsol, at a k-point that splits degenerate levels, so a higher one may be the true one. At a charge of +4 the larger supercell changed the energy by far more than is usual, so the two cells may have relaxed to different structures, and the energies and levels there are less sure. Only the nearest neighbours are listed, so longer bonds may be left out."]}, "run_times": {"this_property": ["Our DFT code, r²SCAN single point, 2 runs (3 atoms): 5 s (144 k-points) and 6 s (700 k-points) on 4 vCPUs (AMD EPYC).", "Our DFT code, r²SCAN single point with band energies, 3 runs (3 atoms): from 3 s (144 k-points, bands at 41 k-points) to 6 s (144 k-points, bands at 127 k-points) on 4 vCPUs (AMD EPYC), summing to 13 s.", "Our DFT code, HSE06 single point with band energies (3 atoms, 288 k-points, bands at 3 k-points): 21 s on 16 vCPUs (AMD EPYC).", "Our DFT code, r²SCAN DFPT Γ-point phonons, permittivity and Born charges with their ground state (3 atoms, 288 k-points, 288-point k-mesh for the density and further k-points of its own for the field's response): 17 s on 4 vCPUs (AMD EPYC).", "pydefect, finite-size charge corrections, 17 runs: 2 to 3 s each on 4 vCPUs, summing to 36 s.", "Its runs, timed or not, include those on the perfect crystal, and any on an element, but not those behind its hull of competing phases."]}}